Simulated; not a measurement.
{"formula": "CdP2", "space_group": "I4_122", "property": "point defect", "of": {"defect": "interstitial H"}, "method": {"name": "HSE06 supercell at one k-point, with the atoms held where r²SCAN left them after a search in PBEsol, and corrected for its size", "program": "VASP 6.6.1, with our DFT code for the band gap and the permittivities, and pydefect 0.10.1 for the correction", "known_error": "Hydrogen's levels were 0.09 eV from measured ones on average in eight semiconductors."}, "notes": ["Charges from +1 to −1 were calculated, in a supercell of 48 atoms whose images lie 11.0 Å apart. There, at one mean-value k-point, away from Γ, VASP relaxed eight defect structures with PBEsol, and then, with r²SCAN, the best at each charge that the defect held. A relaxation stops, often at its first step in the second functional, once it is predicted to gain under 4 meV more in the first or 8 meV in the second, and that gain is counted. One that runs out of steps may have up to 50 meV left. The size correction (after Kumagai and Oba) uses a static permittivity of 12.7 to 14.9 by axis.", "Only the nearest neighbours are listed, so longer bonds may be left out.", "A shallow level's depth isn't the hybrid's own, since the model takes its mass and permittivity from the study in r²SCAN."], "structure": {"cell": {"a": 7.75, "c": 4.481}, "sites": [["Cd", "4a", 0, 0, 0], ["P", "8f", 0.4234, 0.25, 0.125]], "relaxed_in": "r²SCAN", "starting_structure": "a calculated one from the Alexandria database"}, "values": {"host_band_gap_eV": 1.37, "stable_charges": [1, 0], "transition_levels": [{"charges": "+1/0", "above_valence_band_eV": 1.35, "below_conduction_band_eV": 0.02, "kind": "shallow donor"}]}, "ground_state": {"method": "r²SCAN", "program": "our DFT code", "energy_above_hull_meV_per_atom": 20, "magnetic_order": "none"}, "notes_on_the_results": {"notes": ["VASP then ran HSE06 on three of the defect's structures and on the perfect cell, with the atoms held. Those are the states that were stable in r²SCAN or might become so, and the hybrid hasn't tested any other charge. The valence-band top is the perfect cell's highest level, moved by r²SCAN's step from its k-point to the true top, and the gap of 1.4 eV is HSE06's by our DFT code.", "As the Fermi level rises through the gap, the defect's charge goes from +1 to 0. (+1/0) is shallow: no deeper state of its electron was found, and a hydrogen-like model with a calculated band mass of 0.31 free-electron masses binds it by roughly 0.024 eV. No negative state was found to be stable in the gap (though the crossing (+1/−1) lies only 0.04 eV inside the conduction band).", "Counting from the valence-band top, the study from r²SCAN's energies, in the same gap, has (+1/−1) at 1.34 eV.", "At a charge of +1, it has 1 P at 1.39 Å.", "The remaining notes are on the crystal's structure and ground state.", "The crystal lies 20 meV per atom above another structure of this formula, one from the Materials Project in space group P4_12_12.", "At its size, the gap in r²SCAN is typically 20 to 40% too narrow, by our tests, and can be under half the real one."]}, "run_times": {"this_property": ["Our DFT code, r²SCAN single point (6 atoms, 81 k-points): 5 s on 4 vCPUs (AMD EPYC).", "Our DFT code, HSE06 single point with band energies (6 atoms, 6×6×6 k-mesh, bands at 1 k-point): 45 s on 16 vCPUs (AMD EPYC).", "Our DFT code, r²SCAN single point with band energies (6 atoms, 192 k-points, bands at 4 k-points): 8 s on 4 vCPUs (AMD EPYC).", "Our DFT code, r²SCAN DFPT Γ-point phonons, permittivity and Born charges with their ground state (6 atoms, 108 k-points, 9×9×9 k-mesh for the density and further k-points of its own for the field's response): 92 s on 4 vCPUs (AMD EPYC).", "pydefect, finite-size charge corrections, 10 runs: 2 to 3 s each on 4 vCPUs (AMD EPYC), summing to 24 s.", "Its runs, timed or not, include those on the perfect crystal, and the semilocal search for the defect's structures."]}}